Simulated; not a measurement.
{"formula": "Ba2GeSe4", "space_group": "P2_1/m", "property": "dielectric response", "method": {"name": "r²SCAN perturbation theory for the field, and r²SCAN+rVV10 finite displacements for the vibrations, at 0 K", "program": "dft", "known_error": "In our tests against measurements, in r²SCAN, electronic permittivities of main-group and closed-shell compounds were typically 4% too high (65 crystals), and static ones under 20 were 4% off (85, mostly measured at room temperature)."}, "notes": ["The indices and the reflectance, at normal incidence, hold well below the gap and above the vibrations, and the polarisability is by Clausius and Mossotti's relation. A single permittivity is a mean over directions, and the single index and the reflectance follow from the mean electronic permittivity. The principal indices are listed lowest first, and the birefringence is their spread.", "Tensors have x along a and y in the plane of a and b, and a Born tensor is that of the atom at its site's listed position, with a row for each direction of the field. An element's sites are numbered in the structure's order.", "The listed frequencies are harmonic, at Γ and transverse, with each degenerate set given once. Stability away from Γ wasn't calculated.", "The remaining notes are on the crystal's structure and ground state.", "The gap in r²SCAN+rVV10 is typically 20 to 30% too narrow, by our tests."], "structure": {"cell": {"a": 7.001, "b": 7.081, "c": 9.173, "beta": 109.15}, "sites": [["Ba", "2e", 0.2135, 0.25, 0.0463], ["Ba", "2e", 0.2852, 0.25, 0.577], ["Ge", "2e", 0.7934, 0.25, 0.2111], ["Se", "2e", 0.5866, 0.25, 0.3681], ["Se", "2e", 0.6311, 0.25, 0.9409], ["Se", "4f", 0.0114, 0.5097, 0.2735]], "relaxed_in": "r²SCAN+rVV10", "starting_structure": "a measured one from the Crystallography Open Database"}, "values": {"static_permittivity": 15.4, "electronic_permittivity": 5.49, "ionic_permittivity": 9.9, "refractive_index": 2.34, "principal_refractive_indices": [2.301, 2.353, 2.377], "birefringence": 0.076, "reflectance_below_the_gap": 0.162, "electronic_polarisability_Å3_per_formula_unit": 30.7, "static_permittivity_tensor": [[10.9, 0, 0.2], [0, 24.2, 0], [0.2, 0, 11.1]], "electronic_permittivity_tensor": [[5.34, 0, -0.09], [0, 5.65, 0], [-0.09, 0, 5.49]], "born_charges_e": [{"site": "Ba1", "mean": 2.52, "tensor": [[2.8, 0, -0.24], [0, 2.45, 0], [-0.02, 0, 2.29]]}, {"site": "Ba2", "mean": 2.91, "tensor": [[2.65, 0, 0.06], [0, 2.68, 0], [-0.15, 0, 3.38]]}, {"site": "Ge", "mean": 2.38, "tensor": [[2.33, 0, -0.23], [0, 2.24, 0], [-0.19, 0, 2.59]]}, {"site": "Se1", "mean": -2.13, "tensor": [[-2.61, 0, 0.72], [0, -1.65, 0], [0.74, 0, -2.14]]}, {"site": "Se2", "mean": -2.02, "tensor": [[-1.76, 0, -0.32], [0, -1.55, 0], [-0.44, 0, -2.76]]}, {"site": "Se3", "mean": -1.83, "tensor": [[-1.71, 0.01, 0], [-0.17, -2.09, -0.11], [0.03, 0.03, -1.68]]}], "infrared_active_frequencies_cm-1": [34, 56, 59, 64, 82, 94, 97, 102, 106, 109, 116, 119, 145, 159, 216, 278, 286, 291], "permittivity_that_each_adds": [5.34, 0.01, 0.04, 0.44, 0.16, 1.23, 0.19, 0.8, 0.02, 0.35, 0.43, 0.04, 0.13, 0.15, 0.04, 0.25, 0.14, 0.12], "other_optical_frequencies_cm-1": [44, 46, 55, 63, 68, 70, 71, 78, 90, 90, 96, 99, 114, 123, 124, 148, 156, 215, 275, 286, 288], "highest_polar_longitudinal_frequency_cm-1": 303}, "ground_state": {"method": "r²SCAN+rVV10", "program": "dft", "energy_above_hull_meV_per_atom": 0, "magnetic_order": "none"}, "notes_on_the_results": {"notes": ["Of the 9.90 that the ions add to the mean permittivity, 5.34 comes from the vibration at 34 cm⁻¹ (kinetic energy 66% Se and 31% Ba), 1.23 from that at 94 cm⁻¹ (66% Ba and 27% Se) and 0.80 from that at 102 cm⁻¹ (48% Ba, 33% Se and 19% Ge). The polar vibrations' mean frequency, weighted by what each adds and taken over inverse squares, is 44 cm⁻¹.", "The lowest optical vibration's kinetic energy is 66% Se and 31% Ba, and the highest one's 60% Ge and 39% Se.", "The structure's symmetry forbids piezoelectricity."]}, "run_times": {"this_property": ["r²SCAN+rVV10 finite-difference Γ-point phonons with their ground state (14 atoms, 36 k-points): 2.3 min on 16 vCPUs (AMD EPYC).", "r²SCAN DFPT permittivity and Born charges with their ground state (14 atoms, 36 k-points, 36-point k-mesh for the density and further k-points of its own for the field's response): 73 s on 16 vCPUs (AMD EPYC).", "Together these used 56 vCPU-minutes."]}}